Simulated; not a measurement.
{"formula": "Tb2SnS5", "space_group": "Pbam", "property": "lattice thermal conductivity", "of": {"temperature_K": 300}, "method": {"name": "the phonons' Boltzmann equation with three-phonon, four-phonon and isotope scattering, and wave-like tunnelling between branches, on forces from r²SCAN", "program": "Our DFT code, phono3py 4.13 and FourPhonon 1.3, with our own scripts for the force constants", "known_error": "In our test of r²SCAN near 300 K on 44 crystals that are bonded in three dimensions, it lay typically 13% above single crystals' measured values and 50% above polycrystals', and one in ten was off by a factor of 2."}, "notes": ["The conductivity is a mean over directions, for the perfect lattice as it is at 0 K, whether or not that survives to this temperature.", "The force constants were fitted to the forces in 86 randomly displaced supercells, with Born charges found by perturbation theory in our DFT code with r²SCAN.", "The strongest bonds set the cubic forces' share, which says little of a loosely held atom.", "The carriers' medians are weighted by the heat that each mode carries, and that of the free path needn't be the product of the other two. These medians follow whichever modes still carry the heat, so more scattering can raise them.", "Branches are counted from the lowest at each wavevector.", "The phonons' mesh has 455 wavevectors, and a listed mode's share of the heat is that of all its equivalent wavevectors together. The modes nearest Γ also stand for the longer waves that the mesh misses, so their shares, and those of the lowest frequencies, depend on the mesh.", "Tunnelling between branches is in the conductivity, and is left out of the shares of the heat and of the medians.", "The 4f levels of Tb, which scatter phonons and hold heat in a real crystal, are left out.", "Wavevectors q are in the reciprocal axes of the conventional cell.", "Our tests of these vibrations against measurement had no crystal with a partly filled 4f shell in the core.", "The values leave out spin–orbit coupling.", "The remaining notes are on the crystal's structure and ground state.", "Tb is calculated as trivalent, with its 4f electrons held in the core, so their moment and levels are left out. Its PAW file is pslibrary's, regenerated with an added f projector that was set by agreement with VASP.", "The ground state's values with spin–orbit coupling are our DFT code's without it, plus the changes that VASP finds in r²SCAN, since our DFT code can't add it with our PAW files that hold 4f electrons in the core."], "caution": "The crystal's structure or ground state is in some doubt; see the notes after the results.", "values": {"conductivity_W_per_m_K": 3.7, "conductivity_by_axis_W_per_m_K": {"a": 2.6, "b": 3.6, "c": 4.8}, "isotopically_pure_conductivity_W_per_m_K": 3.7, "conductivity_in_100_nm_grains_W_per_m_K": 2.5, "conductivity_by_axis_within_one_100_nm_grain_W_per_m_K": {"a": 1.8, "b": 2.3, "c": 3.4}, "frequency_below_which_heat_is_carried_in_100_nm_grains_cm-1": {"50%": 72, "90%": 183}, "percent_of_heat_by_the_lowest_three_branches_in_100_nm_grains": 42, "lattice_thermal_diffusivity_mm2_per_s": 2.0, "isochoric_heat_capacity_MJ_per_m3_K": 1.82, "heat_carriers": {"median_free_path_nm": 29, "median_speed_km_per_s": 2.5, "median_lifetime_ps": 12, "percent_of_heat_capacity_that_carries_half_the_heat": 0.95}, "frequency_below_which_heat_is_carried_cm-1": {"50%": 50, "90%": 144}, "percent_of_heat_by_frequency_cm-1": {"0 to 25": 12, "25 to 50": 38, "50 to 75": 17, "75 to 100": 11, "100 to 125": 9, "125 to 150": 5, "150 to 175": 1, "175 to 200": 1, "200 to 225": 1, "over 225": 4}, "percent_of_heat_by_branch": {"1": 18, "2": 19, "3": 20, "4": 3, "5": 5, "6": 2, "7 to 48": 32}, "modes_that_carry_the_most_heat": [{"branch": 3, "at": "q = (0, 0, 1/13)", "equivalent_wavevectors": 2, "frequency_cm-1": 36, "speed_km_per_s": 5.2, "lifetime_ps": 56, "percent_of_heat": 4.9}, {"branch": 3, "at": "q = (0, 1/5, 0)", "equivalent_wavevectors": 2, "frequency_cm-1": 30, "speed_km_per_s": 4.8, "lifetime_ps": 69, "percent_of_heat": 4.3}, {"branch": 2, "at": "q = (1/7, 1/5, 1/13)", "equivalent_wavevectors": 8, "frequency_cm-1": 30, "speed_km_per_s": 2.6, "lifetime_ps": 39, "percent_of_heat": 2.4}, {"branch": 2, "at": "q = (0, 1/5, 1/13)", "equivalent_wavevectors": 4, "frequency_cm-1": 25, "speed_km_per_s": 2.7, "lifetime_ps": 62, "percent_of_heat": 2.3}, {"branch": 3, "at": "q = (1/7, 1/5, 0)", "equivalent_wavevectors": 4, "frequency_cm-1": 40, "speed_km_per_s": 4.0, "lifetime_ps": 26, "percent_of_heat": 2.0}, {"branch": 1, "at": "q = (1/7, 0, 0)", "equivalent_wavevectors": 2, "frequency_cm-1": 16, "speed_km_per_s": 2.6, "lifetime_ps": 98, "percent_of_heat": 1.9}, {"branch": 3, "at": "q = (0, 1/5, 1/13)", "equivalent_wavevectors": 4, "frequency_cm-1": 47, "speed_km_per_s": 4.5, "lifetime_ps": 18, "percent_of_heat": 1.8}, {"branch": 1, "at": "q = (0, 1/5, 0)", "equivalent_wavevectors": 2, "frequency_cm-1": 17, "speed_km_per_s": 2.7, "lifetime_ps": 87, "percent_of_heat": 1.7}], "heat_capacity_weighted_anharmonic_linewidth_percent_of_frequency": 1.9, "cubic_forces_at_classical_thermal_displacements_percent_of_harmonic": 17, "four_phonon_percent_of_heat_carrying_phonons_scattering": 5, "tunnelling_percent_of_conductivity": 6}, "structure": {"cell": {"a": 7.758, "b": 11.346, "c": 3.809}, "sites": [["Tb", "4g", 0.0277, 0.3268, 0], ["Sn", "2b", 0, 0, 0.5], ["S", "2d", 0, 0.5, 0.5], ["S", "4g", 0.1686, 0.0964, 0], ["S", "4h", 0.1765, 0.806, 0.5]], "relaxed_in": "r²SCAN", "starting_structure": "a measured one from the Crystallography Open Database"}, "ground_state": {"method": "r²SCAN", "program": "our DFT code", "energy_above_hull_meV_per_atom": 8, "magnetic_order_without_4f_moments": "none"}, "notes_on_the_results": {"notes": ["The conductivity would be 5% higher without four-phonon scattering, and unchanged in the relaxation-time approximation.", "Our own correction for the longest sound waves, which phono3py's mesh samples poorly, gives 14% of the conductivity.", "The grains' walls are taken to scatter every phonon. The conductivity in grains includes 0.22 W/(m K) of tunnelling, which was calculated again with the walls' scattering added to the modes' widths. The values by axis within one grain include tunnelling.", "Tunnelling isn't calculated again for the mean values without four-phonon scattering and with one isotope of each element, but is held at 0.22 W/(m K).", "By the fitted force constants, the lowest optical mode at Γ is 59 cm⁻¹, moving the atoms mostly along a, with 91% of its kinetic energy on Tb; and the lowest mode of the waves that double the cell, at q = (0, 1/2, 0), is 38 cm⁻¹, moving the atoms mostly along a, with 64% of its kinetic energy on Tb, 20% on S and 16% on Sn. Under 40 cm⁻¹ the fit can be off by tens of cm⁻¹, and can hide a weak instability. A mode can be low because its atoms are heavy, so these shares needn't show which atom is held most loosely.", "A separate calculation of its harmonic spectrum, by frozen waves, found no imaginary mode at its own wavevectors.", "The remaining notes are on the crystal's structure and ground state.", "In r²SCAN, a gap as narrow as this crystal's is often half the real one, or less."]}, "run_times": {"this_property": ["Drawing of randomly displaced supercells: 2 s on 4 vCPUs (AMD EPYC).", "Our DFT code, r²SCAN single point, 90 runs: from 10 s (48 atoms, 2×2×2 k-mesh) to 32 s (80 atoms, 2×2×2 k-mesh) on 16 vCPUs (AMD EPYC), summing to 26 min.", "Our DFT code, r²SCAN DFPT permittivity and Born charges with their ground state (16 atoms, 120 k-points, 672-point k-mesh for the field's response in a reduced basis): 5.5 min on 16 vCPUs (AMD EPYC).", "phono3py and FourPhonon, phonon Boltzmann transport with three-phonon scattering and randomly sampled four-phonon processes, after a fit of force constants to given forces (16 atoms, 455 three-phonon q-points): 3.1 min on 16 vCPUs (AMD EPYC).", "Together these used 9.3 vCPU-hours."]}}